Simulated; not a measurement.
{"material": "amorphous SiO₂/largely crystalline HfO₂ with an oxide layer of Bi, at 10.9×10¹⁴ cations/cm²", "family": "thinner and thicker dipole layers between amorphous silica and largely crystalline hafnia", "design": {"dopant": "Bi", "codopant": null, "share": 50, "cations": 12}, "added_cations_1e14_per_cm2": {"Bi": 10.88}, "method": "Learned potentials made this structure. NEP89 quenched the two films, and PET-MAD relaxed them, and then, with every mass set to 25 u, melted the middle of the stack at 5000 K, held it at 3200 K for 4.5 ps, cooled it to 1400 K in 9 ps and then to 100 K, and relaxed it. r²SCAN at 500 eV (PAW, Γ point, dipole correction) then relaxed it for up to 12 steps, towards 0.12 eV/Å. Atoms tagged 0 stayed where the potentials put them, and those tagged 2 moved as one body. The undoped stacks' and crystalline oxides' values were calculated beforehand in the DFT code, with the same PAW files. A threshold shift is the vacuum step of a blank, which is the same stack with a layer of HfO₂, less this stack's. The blank's layer has as many cations as this one. What HSE06 adds to the blank is taken from a blank with eight. No cell was tested for whether bonds still join the silica to the hafnia.", "check_against_measurements": "At this dose the method failed its check. With La, Al and Y, mean shifts from the blank were 0.37 V off, where predicting no shift gives 0.29, though the three came out in the measured order. From the stack with no layer, which wasn't the check's zero, they were 0.20 V off. The measured values were interpolated or scaled from other doses, and the other elements and quantities are unchecked at this one. No measured shift was compared for Bi.", "limits": "There is no silicon channel, gate metal or fixed charge, and the layer was put at the interface by hand. The potentials have no explicit long-range electrostatics. PET-MAD's energies favour large dipoles more than r²SCAN's do, so it probably exaggerates differences between layers. The slab's free faces can set its gap. The melt's height is fixed by an assumed volume for each oxide, which the added thickness mostly repeats.", "note": "This is one small glass. Its step scatters from glass to glass by 0.6 to 1.2 V, depending on the layer, so only the mean of many is a prediction. A state's shares are as the DFT code divides it among the atoms, and another division would give other shares.", "zero_of_the_shifts": "The blank only adds HfO₂ to HfO₂, which should shift nothing, yet its vacuum step lies 0.41 ± 0.05 V from that of the stack with no layer, for an unknown cause. So the zero of these shifts is unsure by about that much, and those from the blank were mostly more negative than the measured ones.", "threshold_shift_of_all_cells_V": {"mean": -0.987, "standard_error": 0.062, "cells": 127, "mean_from_the_stack_with_no_layer": -0.577}, "r2SCAN": {"vacuum_step_hafnia_less_silica_eV": -0.413, "slab_gap_eV": 2.904, "highest_filled_state_shares": {"Si": 0.0, "O": 0.9, "Hf": 0.03, "Bi": 0.06}, "lowest_empty_state_shares": {"Si": 0.01, "O": 0.44, "Hf": 0.01, "Bi": 0.53}, "threshold_shift_V": -0.85, "largest_force_left_eV_per_angstrom": 0.042, "dopants": {"Bi": {"effective_coordination_number": 3.84, "oxygen_bond_angstrom": 2.205, "share_of_its_oxygens_on_Si": 0.35, "share_of_its_oxygens_on_Hf": 0.56}}, "Si_O_Si_bridges": 42, "oxygens_on_one_Si": 12, "O_O_bonds": 0}, "structure_from_the_learned_potentials": {"cell_angstrom": [10.5, 10.5, 31.0], "elements": "Si Si O O Si O Si O Si Si O O O O O O Si O O Si O O Si O O O O O Si O O O O Si O O Si Si O O Si O Si Si O O Si Si O O O O O O Si O O O O O O O Si O O Si O Si Si O O Si O O O Hf Hf O Hf Hf O Hf Hf O O O O O O Hf O O O O O O O O O Hf Hf O O O Hf Hf O O O Hf O O O O Hf O Hf O O Hf Hf O Hf Hf Hf Hf O O O O O Hf O Hf O O O O O Hf O O O Hf Bi Bi Bi Bi O O Bi Bi Bi Bi O O O O O Bi Bi O O O O Bi O O O O Bi O O O", "tags": "101011110001111000100001101100000001100111100011101010011100011000010001112212221112122122111221222121121112122221211122121121211122221121211122111111111111111111111111111111", "positions_angstrom": [[9.211, 3.024, 11.347], [3.743, 7.962, 6.062], [7.82, 7.663, 17.099], [6.683, 7.696, 7.958], [9.393, 6.129, 11.632], [1.266, 7.799, 9.406], [1.699, 7.286, 12.664], [2.658, 5.562, 9.026], [7.82, 4.75, 7.116], [2.595, 2.684, 7.392], [5.491, 1.182, 6.229], [10.121, 10.418, 12.702], [3.648, 3.975, 12.857], [8.121, 6.814, 12.38], [5.527, 9.875, 10.402], [7.615, 5.301, 8.634], [2.109, 6.927, 8.372], [10.08, 1.79, 8.228], [6.249, 6.866, 10.337], [6.416, 6.373, 8.842], [4.412, 10.348, 8.191], [3.906, 3.559, 7.711], [4.159, 0.345, 6.654], [9.192, 2.287, 12.793], [3.001, 6.496, 12.01], [9.396, 4.462, 6.952], [1.594, 8.823, 12.04], [4.563, 1.68, 10.533], [6.806, 7.455, 6.346], [1.114, 6.364, 7.24], [6.284, 1.548, 8.725], [2.072, 2.208, 8.828], [2.573, 7.153, 5.21], [4.028, 4.717, 8.832], [5.128, 5.672, 8.179], [0.097, 2.875, 10.526], [10.152, 7.911, 9.422], [6.64, 1.864, 7.16], [7.368, 5.939, 6.09], [7.461, 10.229, 19.022], [8.801, 0.76, 13.248], [0.317, 6.521, 12.263], [8.363, 7.421, 15.588], [9.496, 8.738, 6.418], [3.752, 9.564, 5.762], [1.523, 3.654, 6.718], [0.47, 9.854, 11.453], [0.659, 1.786, 9.48], [4.411, 4.635, 10.477], [0.493, 5.216, 5.022], [9.087, 4.578, 11.748], [6.892, 3.44, 6.883], [8.845, 0.865, 14.858], [9.544, 8.254, 7.979], [1.056, 6.641, 5.648], [9.43, 6.624, 10.074], [9.883, 9.08, 10.507], [1.004, 0.474, 10.399], [3.296, 7.754, 7.627], [2.926, 1.389, 6.501], [8.011, 1.134, 6.762], [9.419, 6.131, 15.538], [6.652, 6.875, 13.152], [10.473, 7.84, 5.465], [5.292, 7.533, 5.73], [9.605, 1.288, 6.734], [10.063, 10.273, 6.352], [5.146, 0.604, 9.455], [0.107, 3.94, 6.014], [7.954, 8.522, 5.876], [10.096, 2.412, 5.626], [4.088, 5.289, 12.031], [2.682, 0.55, 20.351], [3.415, 9.363, 22.318], [1.919, 4.069, 24.161], [8.639, 0.568, 25.542], [7.16, 0.286, 20.939], [4.637, 7.574, 23.967], [3.392, 0.57, 25.552], [6.053, 2.319, 24.442], [5.29, 0.772, 20.302], [8.619, 8.565, 18.772], [10.362, 2.704, 18.829], [9.89, 4.072, 23.956], [5.777, 2.191, 22.398], [9.889, 0.571, 23.96], [4.688, 2.323, 25.918], [0.464, 9.376, 22.3], [4.638, 0.574, 23.964], [0.806, 5.82, 24.442], [7.173, 3.34, 16.737], [4.392, 8.93, 17.874], [6.209, 9.42, 22.241], [9.887, 7.571, 23.957], [1.918, 7.572, 24.162], [10.268, 1.86, 16.938], [9.936, 2.322, 25.916], [7.496, 9.321, 25.966], [7.496, 5.816, 25.971], [3.494, 7.428, 21.967], [6.053, 9.32, 24.444], [5.537, 5.721, 12.756], [5.491, 9.742, 15.233], [2.246, 2.32, 25.978], [6.892, 7.568, 21.525], [10.34, 0.72, 21.774], [10.103, 7.557, 19.597], [2.247, 9.321, 25.977], [8.55, 1.445, 21.716], [3.391, 7.57, 25.554], [7.168, 0.57, 24.151], [4.638, 4.077, 23.966], [1.918, 0.57, 24.164], [1.749, 3.43, 19.414], [0.805, 2.32, 24.446], [3.453, 2.714, 21.462], [8.944, 4.449, 22.032], [3.335, 5.264, 21.673], [9.937, 9.316, 25.917], [8.642, 7.566, 25.543], [1.754, 4.008, 21.361], [7.495, 2.318, 25.965], [4.088, 0.664, 21.894], [10.401, 7.537, 21.541], [0.804, 9.319, 24.445], [4.166, 10.471, 16.552], [7.168, 4.07, 24.152], [0.87, 2.353, 22.349], [5.891, 5.951, 22.368], [7.262, 4.064, 21.158], [7.165, 7.568, 24.158], [3.391, 4.07, 25.553], [9.937, 5.817, 25.913], [8.641, 4.067, 25.541], [4.865, 7.618, 20.542], [5.188, 3.894, 19.605], [4.688, 5.821, 25.928], [0.561, 5.607, 22.303], [2.245, 5.821, 25.973], [5.19, 4.034, 21.661], [10.006, 9.541, 17.632], [10.082, 3.873, 20.576], [4.69, 9.322, 25.923], [6.051, 5.818, 24.45], [7.177, 8.765, 10.852], [4.345, 3.124, 14.73], [9.57, 3.655, 15.745], [5.213, 7.176, 18.495], [7.043, 6.869, 14.717], [1.844, 7.512, 20.974], [7.397, 4.265, 18.711], [0.981, 6.397, 16.009], [6.029, 2.944, 11.432], [3.754, 2.199, 19.156], [2.322, 0.238, 17.396], [1.13, 4.443, 15.5], [8.588, 6.399, 21.824], [3.598, 1.195, 14.886], [9.701, 4.323, 17.772], [0.033, 10.32, 15.774], [5.246, 10.448, 13.327], [1.822, 7.317, 14.263], [5.241, 1.361, 17.384], [7.943, 2.477, 10.542], [5.812, 2.165, 13.544], [1.601, 9.702, 19.109], [0.107, 0.799, 19.77], [7.434, 0.161, 12.616], [7.096, 7.304, 19.531], [6.08, 8.3, 12.644], [7.424, 1.216, 17.213], [9.213, 8.654, 15.021], [8.206, 2.317, 19.011], [8.466, 9.024, 21.064]]}, "structure_after_r2SCAN": {"cell_angstrom": [10.5, 10.5, 31.0], "elements": "Si Si O O Si O Si O Si Si O O O O O O Si O O Si O O Si O O O O O Si O O O O Si O O Si Si O O Si O Si Si O O Si Si O O O O O O Si O O O O O O O Si O O Si O Si Si O O Si O O O Hf Hf O Hf Hf O Hf Hf O O O O O O Hf O O O O O O O O O Hf Hf O O O Hf Hf O O O Hf O O O O Hf O Hf O O Hf Hf O Hf Hf Hf Hf O O O O O Hf O Hf O O O O O Hf O O O Hf Bi Bi Bi Bi O O Bi Bi Bi Bi O O O O O Bi Bi O O O O Bi O O O O Bi O O O", "tags": "101011110001111000100001101100000001100111100011101010011100011000010001112212221112122122111221222121121112122221211122121121211122221121211122111111111111111111111111111111", "positions_angstrom": [[9.216, 2.995, 11.315], [3.743, 7.962, 6.062], [7.796, 7.583, 16.977], [6.683, 7.696, 7.958], [9.413, 6.094, 11.604], [1.276, 7.82, 9.389], [1.701, 7.249, 12.672], [2.655, 5.561, 9.02], [7.82, 4.75, 7.116], [2.595, 2.684, 7.392], [5.491, 1.182, 6.229], [10.162, 10.422, 12.66], [3.664, 3.93, 12.855], [8.126, 6.786, 12.31], [5.543, 9.855, 10.368], [7.615, 5.301, 8.634], [2.109, 6.927, 8.372], [10.08, 1.79, 8.228], [6.242, 6.861, 10.329], [6.416, 6.373, 8.842], [4.412, 10.348, 8.191], [3.906, 3.559, 7.711], [4.159, 0.345, 6.654], [9.166, 2.258, 12.754], [2.994, 6.456, 12.005], [9.396, 4.462, 6.952], [1.606, 8.78, 12.026], [4.571, 1.672, 10.531], [6.806, 7.455, 6.346], [1.114, 6.364, 7.24], [6.284, 1.548, 8.725], [2.072, 2.208, 8.828], [2.573, 7.153, 5.21], [4.028, 4.717, 8.832], [5.128, 5.672, 8.179], [0.123, 2.828, 10.538], [10.162, 7.889, 9.414], [6.64, 1.864, 7.16], [7.368, 5.939, 6.09], [7.438, 10.133, 18.871], [8.807, 0.719, 13.183], [0.322, 6.485, 12.262], [8.36, 7.352, 15.474], [9.496, 8.738, 6.418], [3.752, 9.564, 5.762], [1.523, 3.654, 6.718], [0.493, 9.813, 11.429], [0.669, 1.756, 9.474], [4.39, 4.603, 10.464], [0.493, 5.216, 5.022], [9.1, 4.547, 11.714], [6.892, 3.44, 6.883], [8.836, 0.802, 14.786], [9.544, 8.254, 7.979], [1.056, 6.641, 5.648], [9.48, 6.573, 10.039], [9.879, 9.033, 10.519], [1.016, 0.411, 10.341], [3.296, 7.754, 7.627], [2.926, 1.389, 6.501], [8.011, 1.134, 6.762], [9.421, 6.068, 15.427], [6.652, 6.827, 13.082], [10.473, 7.84, 5.465], [5.292, 7.533, 5.73], [9.605, 1.288, 6.734], [10.063, 10.273, 6.352], [5.15, 0.599, 9.453], [0.107, 3.94, 6.014], [7.954, 8.522, 5.876], [10.096, 2.412, 5.626], [4.075, 5.243, 12.022], [2.626, 0.453, 20.21], [3.368, 9.239, 22.158], [1.908, 3.952, 23.986], [8.627, 0.451, 25.368], [7.118, 0.2, 20.783], [4.626, 7.457, 23.793], [3.381, 0.453, 25.378], [6.042, 2.203, 24.267], [5.24, 0.652, 20.125], [8.599, 8.468, 18.644], [10.326, 2.59, 18.706], [9.878, 3.956, 23.782], [5.784, 2.065, 22.208], [9.877, 0.454, 23.786], [4.677, 2.207, 25.744], [0.435, 9.253, 22.121], [4.626, 0.457, 23.79], [0.794, 5.703, 24.268], [7.144, 3.207, 16.543], [4.399, 8.764, 17.689], [6.173, 9.318, 22.076], [9.876, 7.455, 23.783], [1.907, 7.455, 23.988], [10.323, 1.782, 16.798], [9.925, 2.206, 25.742], [7.485, 9.204, 25.792], [7.484, 5.699, 25.797], [3.48, 7.31, 21.81], [6.042, 9.203, 24.27], [5.539, 5.677, 12.699], [5.518, 9.663, 15.104], [2.234, 2.204, 25.803], [6.879, 7.458, 21.373], [10.324, 0.601, 21.617], [10.083, 7.448, 19.448], [2.235, 9.204, 25.802], [8.541, 1.33, 21.541], [3.379, 7.454, 25.379], [7.156, 0.453, 23.976], [4.627, 3.961, 23.792], [1.906, 0.454, 23.989], [1.71, 3.318, 19.267], [0.794, 2.203, 24.271], [3.429, 2.599, 21.308], [8.896, 4.33, 21.876], [3.319, 5.144, 21.512], [9.926, 9.2, 25.742], [8.63, 7.45, 25.369], [1.73, 3.899, 21.216], [7.483, 2.201, 25.791], [4.051, 0.528, 21.73], [10.402, 7.405, 21.386], [0.793, 9.203, 24.271], [4.153, 10.318, 16.424], [7.157, 3.954, 23.977], [0.852, 2.23, 22.178], [5.872, 5.835, 22.195], [7.234, 3.967, 20.956], [7.153, 7.451, 23.984], [3.379, 3.953, 25.378], [9.925, 5.701, 25.739], [8.63, 3.951, 25.367], [4.85, 7.514, 20.376], [5.114, 3.813, 19.44], [4.676, 5.704, 25.754], [0.545, 5.484, 22.138], [2.233, 5.704, 25.798], [5.175, 3.925, 21.496], [10.006, 9.421, 17.498], [10.038, 3.748, 20.432], [4.678, 9.206, 25.748], [6.039, 5.701, 24.275], [7.198, 8.759, 10.833], [4.359, 3.008, 14.708], [9.578, 3.534, 15.614], [5.216, 7.024, 18.355], [7.038, 6.771, 14.638], [1.836, 7.372, 20.807], [7.368, 4.149, 18.513], [0.943, 6.31, 15.994], [6.056, 2.938, 11.415], [3.726, 2.111, 19.016], [2.285, 0.054, 17.206], [1.137, 4.37, 15.461], [8.574, 6.282, 21.666], [3.589, 1.084, 14.749], [9.63, 4.218, 17.643], [0.055, 10.236, 15.666], [5.234, 10.412, 13.226], [1.833, 7.284, 14.27], [5.21, 1.23, 17.231], [7.962, 2.457, 10.488], [5.839, 2.114, 13.479], [1.571, 9.583, 18.971], [0.073, 0.679, 19.598], [7.466, 0.116, 12.503], [7.097, 7.159, 19.382], [6.09, 8.262, 12.598], [7.384, 1.078, 17.056], [9.174, 8.593, 14.879], [8.158, 2.198, 18.84], [8.414, 8.915, 20.888]]}, "run_times": ["melt and quench of 2 cells with the learned potential PET-MAD, 64 runs (174 atoms): 2,103 to 5,799 s each on 4 vCPUs (AMD EPYC, Intel Xeon).", "r²SCAN relaxation, 127 runs (174 atoms): 125 to 728 s each on 16 vCPUs (AMD EPYC, Intel Xeon).", "HSE06 single point, 4 runs (174 atoms): 515 to 901 s each on 16 vCPUs (AMD EPYC)."]}